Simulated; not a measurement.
{"formula": "C3H5LiO4", "space_group": "P2_1/c", "property": "Bader charges", "method": {"name": "r²SCAN+rVV10, with Bader's analysis of the density", "program": "our DFT code", "known_error": "In our tests on over 100 crystals, our DFT code's and VASP's mean charges of an element differed by 0.01 e in the median, and by about 0.3 e at most, in perchlorates, where our DFT code's match a calculation with all the electrons."}, "notes": ["Sites are numbered by element in the order of the structure's list, and are given only where an element's atoms differ by 0.05 e or more.", "A Bader charge is not an oxidation state: in a salt it's usually smaller, and in an alloy it also counts how the atoms share the space.", "Our own script averages the atoms' charges, and gives any maximum of the density on a bond between two like atoms of a non-metal or metalloid to those atoms.", "The remaining notes are on the crystal's structure and ground state.", "The gap in r²SCAN+rVV10 is typically 20 to 30% too narrow, by our tests."], "values": {"mean_charges_e": {"Li": 0.9, "H": 0.29, "C": 0.92, "O": -1.28}, "charges_of_unlike_sites_e": {"H1": 0.64, "H2": 0.03, "H3": 0.65, "H4": 0.05, "H5": 0.07, "C1": 1.73, "C2": 0.52, "C3": 0.51, "O1": -1.3, "O2": -1.32, "O3": -1.24, "O4": -1.25}, "mean_basin_volumes_Å3": {"Li": 3.1, "H": 4.7, "C": 6.3, "O": 16.9}}, "structure": {"cell": {"a": 4.982, "b": 11.395, "c": 8.69, "beta": 106.86}, "sites": [["Li", "4e", 0.1816, 0.1004, 0.2222], ["H", "4e", 0.2181, 0.61, 0.644], ["H", "4e", 0.2963, 0.0921, 0.7637], ["H", "4e", 0.3052, 0.6956, 0.232], ["H", "4e", 0.3383, 0.0241, 0.5885], ["H", "4e", 0.4475, 0.7105, 0.9757], ["C", "4e", 0.1176, 0.2366, 0.4913], ["C", "4e", 0.4238, 0.0909, 0.6797], ["C", "4e", 0.4113, 0.211, 0.6006], ["O", "4e", -0.0104, 0.175, 0.0215], ["O", "4e", 0.0205, 0.1673, 0.3757], ["O", "4e", 0.294, 0.5599, 0.7397], ["O", "4e", 0.5111, 0.6992, 0.2825]], "relaxed_in": "r²SCAN+rVV10", "starting_structure": "a measured one from the Crystallography Open Database"}, "ground_state": {"method": "r²SCAN+rVV10", "program": "our DFT code", "energy_above_hull_meV_per_atom": 155, "magnetic_order": "none"}, "notes_on_the_results": {"notes": ["The basins leave out 4% of the cell, where the density is under 0.001 electrons per bohr³."]}, "run_times": {"this_property": ["Our DFT code, r²SCAN+rVV10 single point with Bader charges (52 atoms, 108 k-points): 29 s on 16 vCPUs (AMD EPYC)."]}}